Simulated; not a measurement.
{"formula": "FePt12Sn3", "space_group": "P4/mmm", "property": "Bader charges", "method": {"name": "r²SCAN, with Bader's analysis of the density", "program": "our DFT code", "known_error": "In our tests on over 100 crystals, our DFT code's and VASP's mean charges of an element differed by 0.01 e in the median, and by about 0.3 e at most, in perchlorates, where our DFT code's match a calculation with all the electrons."}, "notes": ["Sites are numbered by element in the order of the structure's list, and are given only where an element's atoms differ by 0.05 e or more.", "A Bader charge is not an oxidation state: in a salt it's usually smaller, and in an alloy it also counts how the atoms share the space.", "Our own script averages the atoms' charges, and gives any maximum of the density on a bond between two like atoms of a non-metal or metalloid to those atoms.", "Electrons between the atoms, as in an electride, count as an atom's unless the density has a maximum there.", "The values leave out spin–orbit coupling.", "The remaining notes are on the crystal's structure and ground state.", "r²SCAN puts the magnetic metals Cr, Fe and Co too low in energy beside many of their compounds, so one that has been made can seem unstable, most of all where that element is among its competing phases.", "r²SCAN can give a metal moments that are too large, or that the real one lacks, and can choose the wrong order."], "caution": "The crystal's structure or ground state is in some doubt; see the notes after the results.", "structure": {"cell": {"a": 3.989, "c": 15.99}, "sites": [["Fe", "1a", 0, 0, 0], ["Pt", "1c", 0.5, 0.5, 0], ["Pt", "1d", 0.5, 0.5, 0.5], ["Pt", "2h", 0.5, 0.5, 0.2463], ["Pt", "4i", 0, 0.5, 0.1172], ["Pt", "4i", 0, 0.5, 0.3728], ["Sn", "1b", 0, 0, 0.5], ["Sn", "2g", 0, 0, 0.2437]], "relaxed_in": "r²SCAN", "starting_structure": "a calculated one from the Alexandria database"}, "values": {"mean_charges_e": {"Fe": 1.08, "Pt": -0.4, "Sn": 1.24}, "charges_of_unlike_sites_e": {"Pt1": -0.29, "Pt2": -0.43, "Pt3": -0.45, "Pt4": -0.4, "Pt5": -0.4}, "mean_basin_volumes_Å3": {"Fe": 9.6, "Pt": 17.0, "Sn": 13.5}}, "ground_state": {"method": "r²SCAN", "program": "our DFT code", "energy_above_hull_meV_per_atom": 6, "magnetic_order": "antiferromagnetic", "kind_of_order_is_decided_in_this_method": false}, "notes_on_the_results": {"notes": ["The remaining notes are on the crystal's structure and ground state.", "The magnetic order is undecided, since the lowest states are too close to rank with confidence.", "A non-collinear magnetic order, of which none was calculated, is likely to be lower."]}, "run_times": {"this_property": ["Our DFT code, r²SCAN single point with Bader charges (32 atoms, 486 k-points, spin-polarised): 14 min on 16 vCPUs (Intel Xeon)."]}}